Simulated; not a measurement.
{"formula": "KBrO2F2", "space_group": "Cmcm", "property": "band gap", "method": {"name": "HSE06, without phonons or spin–orbit coupling, but for the values that name the coupling", "program": "dft", "known_error": "In our tests on crystals other than halides to which it gave 4 to 6 eV, HSE06 missed 14 measured band gaps by 0.4 eV on average, nearly always too narrow, and 28 edges of absorption by as much, either way."}, "notes": ["HSE06's band edges were sought on its k-mesh, at points where the ground state's bands lie at or near their edges, and where its own levels pointed to a narrower gap. So a place that symmetry doesn't fix is usually taken from those bands, and is only rough.", "Coordinates of k are in the reciprocal axes of the conventional cell."], "structure": {"cell": {"a": 7.33, "b": 8.198, "c": 7.906}, "sites": [["K", "4a", 0, 0, 0], ["Br", "4c", 0, 0.4407, 0.25], ["O", "8f", 0, 0.3266, 0.0836], ["F", "8g", 0.2304, 0.9681, 0.25]], "relaxed_in": "r²SCAN", "starting_structure": "a calculated one from the Open Quantum Materials Database"}, "values": {"band_gap_eV": 5.97, "gap_type": "indirect, but nearly direct", "valence_top_at": "zone-boundary point k = (0, 1, 0)", "conduction_bottom_at": "near k = (0.36, 0, 0)", "least_direct_gap_eV": 5.98, "least_direct_gap_at": "near k = (0.39, 0, 0)", "band_gap_with_spin_orbit_eV": 5.96}, "ground_state": {"method": "r²SCAN", "program": "dft", "energy_above_hull_meV_per_atom": 111, "band_gap_eV": 4.72, "magnetic_order": "none"}, "notes_on_the_results": {"notes": ["The gap with spin–orbit coupling is HSE06's, less the 0.01 eV that the coupling takes from the gap in r²SCAN on this structure."]}, "run_times": {"this_property": ["HSE06 single point with band energies (12 atoms, 32 k-points, bands at 4 k-points): 11 s on 16 vCPUs (Intel Xeon).", "r²SCAN+SOC single point with band energies (12 atoms, 45 k-points, with a search for the band edges over many further k-points): 14 s on 16 vCPUs (Intel Xeon).", "Together these used 6.7 vCPU-minutes.", "Of these, the runs added for a study of the band edges with spin–orbit coupling (methods run: r²SCAN+SOC) used 3.7 vCPU-minutes.", "A calculation may also rest on runs that weren't added for it."]}}